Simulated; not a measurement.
{"formula": "Lu2S2BrCl", "space_group": "Pmm2", "property": "effective masses", "method": {"name": "r²SCAN+rVV10 without spin–orbit coupling or phonons, as the bare bands' conductivity masses, averaged over each edge's carriers at 300 K", "program": "The DFT code and BoltzTraP2 26.3.1", "known_error": "In our tests against HSE06 with spin–orbit coupling, r²SCAN's mean masses were 8% off for the electrons of 12 semiconductors and 13% off for the holes of nine, which were mostly too light."}, "notes": ["The layers lie in the ab plane.", "A carrier's mass is the harmonic mean over directions.", "The distance to the next band is the least at one k-point, among the states within 0.1 eV of the edge.", "The remaining notes are on the crystal's structure and ground state.", "The gap in r²SCAN+rVV10 is typically 20 to 30% too narrow, by our tests."], "caution": "The crystal's structure or ground state is in some doubt; see the notes after the results.", "structure": {"cell": {"a": 3.894, "b": 5.257, "c": 7.699}, "sites": [["Lu", "1a", 0, 0, 0], ["Lu", "1d", 0.5, 0.5, 0.2841], ["S", "1b", 0, 0.5, 0.0463], ["S", "1c", 0.5, 0, 0.2403], ["Br", "1b", 0, 0.5, 0.5349], ["Cl", "1c", 0.5, 0, 0.7761]], "relaxed_in": "r²SCAN+rVV10", "starting_structure": "a calculated one, made by putting other elements into a structure from the Materials Project or the Crystallography Open Database and relaxing it with the learned potential PET-OMat"}, "values": {"electron_mass_mₑ": 0.7, "electron_masses_by_direction_mₑ": {"along a": 0.41, "along c": 0.88, "along b": 1.4}, "electron_mass_within_layers_mₑ": 0.64, "electron_density_of_states_mass_mₑ": 0.82, "effective_density_of_conduction_states_at_300_K_per_cm3": 1.9e+19, "conduction_bottom_at": "Γ", "distance_to_the_next_conduction_band_eV": 0.11, "hole_mass_mₑ": 0.81, "hole_masses_by_direction_mₑ": {"along b": 0.47, "along a": 0.64, "along c": 26}, "hole_mass_within_layers_mₑ": 0.54, "hole_density_of_states_mass_mₑ": 2.0, "effective_density_of_valence_states_at_300_K_per_cm3": 7e+19, "valence_top_at": "Γ", "distance_to_the_next_valence_band_eV": 0.0}, "ground_state": {"method": "r²SCAN+rVV10", "program": "dft", "energy_above_hull_meV_per_atom": 1, "magnetic_order": "none"}, "notes_on_the_results": {"notes": ["The remaining notes are on the crystal's structure and ground state.", "The crystal's relaxation moved far from the starting structure."]}, "run_times": {"this_property": ["r²SCAN+rVV10 single point with band energies (6 atoms, 60 k-points, bands at 69 k-points): 19 s on 4 vCPUs (AMD EPYC).", "r²SCAN+rVV10 single point with band energies, 5 runs (6 atoms, 60 k-points): from 8 s (bands at 257 k-points) to 10 s (bands at 320 k-points) on 16 vCPUs (AMD EPYC), summing to 47 s.", "BoltzTraP2, band interpolation and Boltzmann transport (6 atoms, 5 bands, 812 irreducible k-points): 28 s on 4 vCPUs (Intel Xeon).", "Together these used 16 vCPU-minutes."]}}